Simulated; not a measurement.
{"formula": "C4H12N2S2Zn", "space_group": "C2/c", "property": "phonon spectrum", "method": {"name": "harmonic phonons by finite displacements in r²SCAN+rVV10", "program": "The DFT code for the forces and phonopy 4.13 for the interpolation, with our own scripts for the force constants and sums", "known_error": "In our tests of r²SCAN on insulators without moments, the highest optical frequency at Γ, without any longitudinal shift, was typically 1.3% from the measured one (91 crystals) and the entropy at 298 K 1.2% (62), with nine in ten within about 6 and 4%, but one soft polar mode was 30% too low."}, "notes": ["The force constants are from frozen waves at 6 distinct wavevectors, on a superlattice that is at least 9 Å across.", "The LO–TO splitting is from Born charges and ε∞ found by perturbation theory with r²SCAN.", "The optical frequencies at Γ are without the shift of the longitudinal modes.", "The sums over the modes are given whether or not the crystal survives to each temperature, and leave out anharmonicity and thermal expansion.", "The low modes, which move whole molecules or free atoms against one another, weren't tested against measurement.", "An instability between the calculated wavevectors could be missed, as could a weak one to a uniform strain.", "The Debye temperature is that of a Debye spectrum with the same mean frequency, and can lie far from the usual one, which rests on the sound waves.", "Wavevectors q are in the reciprocal axes of the conventional cell.", "The remaining notes are on the crystal's structure and ground state.", "In a crystal of molecules, the gap in r²SCAN+rVV10 was typically 35 to 45% narrower than by G₀W₀ in our tests."], "caution": "Some of these results are doubtful; see the notes after them.", "values": {"has_imaginary_modes": null, "highest_frequency_cm-1": 3386, "optical_frequencies_at_gamma_cm-1": [46, 50, 55, 61, 68, 72, 74, 90, 96, 104, 108, 139, 143, 154, 155, 157, 158, 169, 181, 194, 195, 253, 260, 281, 282, 283, 284, 316, 316, 322, 328, 405, 411, 414, 414, 477, 484, 487, 497, 640, 644, 646, 656, 670, 671, 676, 678, 846, 848, 853, 854, 930, 931, 932, 935, 996, 1002, 1004, 1005, 1059, 1060, 1063, 1064, 1124, 1127, 1130, 1134, 1141, 1144, 1153, 1156, 1249, 1252, 1254, 1260, 1299, 1303, 1313, 1315, 1331, 1335, 1336, 1337, 1408, 1412, 1413, 1415, 1442, 1444, 1459, 1466, 1481, 1484, 1484, 1484, 1624, 1626, 1627, 1630, 2960, 2960, 2962, 2963, 3018, 3019, 3019, 3020, 3051, 3052, 3054, 3054, 3092, 3092, 3093, 3094, 3223, 3224, 3225, 3227, 3371, 3372, 3379, 3385], "highest_longitudinal_frequency_at_gamma_cm-1": 3386, "frequencies_at_zone_boundary_cm-1": {"q = (1, 0, 0)": [19, 34, 35, 42, 44, 52, 55, 71, 72, 85, 94, 95, 100, 107, 146, 150, 153, 155, 157, 162, 162, 172, 182, 190, 258, 269, 281, 281, 284, 288, 315, 319, 320, 330, 402, 408, 416, 419, 479, 484, 488, 493, 639, 644, 646, 657, 669, 673, 676, 677, 844, 847, 856, 857, 929, 932, 933, 935, 997, 999, 1001, 1012, 1060, 1064, 1064, 1064, 1124, 1126, 1135, 1136, 1137, 1145, 1147, 1160, 1246, 1255, 1256, 1257, 1301, 1301, 1314, 1316, 1332, 1334, 1335, 1337, 1409, 1409, 1413, 1416, 1442, 1444, 1459, 1466, 1481, 1484, 1484, 1485, 1624, 1626, 1627, 1630, 2960, 2962, 2962, 2963, 3018, 3018, 3020, 3020, 3051, 3052, 3053, 3054, 3092, 3092, 3093, 3094, 3223, 3224, 3225, 3226, 3371, 3372, 3379, 3384], "q = (0, 0, 1/2)": [24, 24, 32, 32, 62, 62, 64, 64, 71, 71, 92, 92, 98, 98, 143, 143, 156, 156, 160, 160, 175, 175, 195, 195, 257, 257, 282, 282, 284, 284, 319, 319, 324, 324, 408, 408, 414, 414, 480, 480, 492, 492, 641, 641, 652, 652, 670, 670, 677, 677, 847, 847, 854, 854, 931, 931, 933, 933, 999, 999, 1005, 1005, 1059, 1059, 1064, 1064, 1125, 1125, 1134, 1134, 1141, 1141, 1156, 1156, 1250, 1250, 1257, 1257, 1307, 1307, 1310, 1310, 1333, 1333, 1336, 1336, 1409, 1409, 1414, 1414, 1443, 1443, 1462, 1462, 1483, 1483, 1484, 1484, 1626, 1626, 1628, 1628, 2961, 2961, 2963, 2963, 3018, 3018, 3020, 3020, 3052, 3052, 3054, 3054, 3092, 3092, 3093, 3093, 3224, 3224, 3227, 3227, 3375, 3375, 3384, 3384], "q = (1/2, 1/2, 0)": [27, 37, 47, 50, 68, 71, 72, 74, 77, 79, 81, 90, 92, 100, 104, 106, 114, 124, 188, 191, 194, 198, 205, 208, 250, 252, 270, 280, 284, 286, 313, 316, 317, 319, 401, 410, 414, 418, 483, 489, 493, 501, 636, 645, 646, 646, 672, 672, 674, 674, 850, 851, 852, 852, 931, 932, 934, 935, 1002, 1005, 1012, 1015, 1060, 1060, 1063, 1064, 1120, 1124, 1126, 1133, 1135, 1136, 1140, 1150, 1253, 1259, 1260, 1262, 1300, 1302, 1314, 1314, 1335, 1336, 1336, 1339, 1410, 1412, 1415, 1415, 1454, 1454, 1455, 1455, 1479, 1479, 1484, 1484, 1624, 1626, 1626, 1633, 2961, 2961, 2962, 2962, 3019, 3019, 3020, 3020, 3052, 3052, 3054, 3054, 3092, 3092, 3093, 3093, 3227, 3228, 3235, 3236, 3371, 3375, 3376, 3377], "q = (1, 0, 1/2)": [31, 31, 37, 37, 56, 56, 64, 64, 75, 75, 91, 91, 102, 102, 149, 149, 152, 152, 160, 160, 170, 170, 186, 186, 263, 263, 281, 281, 286, 286, 317, 317, 326, 326, 405, 405, 418, 418, 484, 484, 488, 488, 640, 640, 652, 652, 671, 671, 677, 677, 846, 846, 857, 857, 930, 930, 934, 934, 997, 997, 1007, 1007, 1061, 1061, 1064, 1064, 1128, 1128, 1131, 1131, 1140, 1140, 1155, 1155, 1249, 1249, 1257, 1257, 1307, 1307, 1309, 1309, 1333, 1333, 1336, 1336, 1409, 1409, 1415, 1415, 1443, 1443, 1462, 1462, 1483, 1483, 1484, 1484, 1626, 1626, 1628, 1628, 2960, 2960, 2963, 2963, 3018, 3018, 3020, 3020, 3052, 3052, 3054, 3054, 3092, 3092, 3093, 3093, 3225, 3225, 3226, 3226, 3375, 3375, 3380, 3380], "q = (1/2, 1/2, 1/2)": [32, 35, 44, 55, 56, 64, 66, 72, 78, 84, 87, 90, 101, 103, 104, 108, 115, 117, 185, 189, 198, 199, 206, 206, 251, 251, 275, 278, 282, 284, 316, 316, 318, 318, 405, 405, 416, 416, 485, 487, 495, 498, 639, 640, 647, 647, 672, 673, 673, 674, 850, 850, 852, 852, 932, 932, 933, 933, 1002, 1006, 1011, 1015, 1060, 1061, 1063, 1064, 1123, 1123, 1127, 1130, 1134, 1136, 1146, 1146, 1254, 1257, 1260, 1263, 1308, 1308, 1309, 1309, 1335, 1335, 1337, 1338, 1410, 1411, 1415, 1416, 1454, 1454, 1455, 1455, 1479, 1479, 1484, 1484, 1624, 1625, 1630, 1630, 2961, 2961, 2962, 2962, 3019, 3019, 3019, 3019, 3052, 3052, 3054, 3054, 3092, 3092, 3093, 3093, 3227, 3228, 3235, 3236, 3374, 3374, 3375, 3376]}, "dispersion_cm-1": {"(ζ, 0, 0)": {"ζ = 0": [0, 0, 0, 46, 50, 55, 66, 68, 72, 74, 90, 96, 104, 108, 139, 143, 154, "…", 3227, 3371, 3372, 3379, 3385], "ζ = 1/2*": [13, 15, 31, 46, 48, 55, 59, 66, 70, 81, 91, 97, 102, 108, 141, "…", 3226, 3371, 3372, 3379, 3384], "ζ = 1": [19, 34, 35, 42, 44, 52, 55, 71, 72, 85, 94, 95, 100, 107, 146, "…", 3226, 3371, 3372, 3379, 3384]}, "(0, ζ, 0)": {"ζ = 0": [0, 0, 0, 46, 50, 55, 61, 68, 72, 74, 90, 96, 104, 108, 139, 143, 155, "…", 3246, 3371, 3372, 3379, 3386], "ζ = 1/2*": [27, 40, 47, 47, 68, 70, 73, 73, 76, 77, 84, 90, 92, 99, 105, "…", 3236, 3371, 3375, 3376, 3377], "ζ = 1": [19, 34, 35, 42, 44, 52, 55, 71, 72, 85, 94, 95, 100, 107, 146, "…", 3226, 3371, 3372, 3379, 3384]}, "(0, 0, ζ)": {"ζ = 0": [0, 0, 0, 46, 50, 55, 61, 68, 72, 74, 90, 96, 104, 108, 143, 145, 154, "…", 3228, 3371, 3379, 3384, 3385], "ζ = 1/4*": [11, 15, 25, 45, 51, 54, 66, 68, 70, 73, 90, 96, 100, 104, 142, "…", 3227, 3372, 3378, 3384, 3384], "ζ = 1/2": [24, 24, 32, 32, 62, 62, 64, 64, 71, 71, 92, 92, 98, 98, 143, 143, 156, 156, 160, 160, 175, 175, 195, 195, 257, 257, 282, 282, 284, 284, "…", 3093, 3093, 3224, 3224, 3227, 3227, 3375, 3375, 3384, 3384]}}, "density_of_states": {"bin_width_cm-1": 200, "percent_of_modes": [18, 9, 6, 6, 7, 12, 10, 10, 3, 0, 0, 0, 0, 0, 3, 10, 6]}, "mean_frequency_cm-1": 1216, "mean_frequency_by_element_cm-1": {"N": 654, "H": 1707, "Zn": 161, "C": 776, "S": 241}, "debye_temperature_of_the_mean_frequency_K": 2333, "widest_gap_cm-1": 1327, "branch_groups": [{"branches": 24, "range_cm-1": [0, 209], "kinetic_energy_percent": {"S": 28, "C": 28, "Zn": 16, "N": 14, "H": 14}}, {"branches": 6, "range_cm-1": [249, 289], "kinetic_energy_percent": {"S": 26, "Zn": 23, "H": 21, "C": 20, "N": 10}}, {"branches": 4, "range_cm-1": [313, 330], "kinetic_energy_percent": {"S": 35, "H": 24, "N": 18, "Zn": 12, "C": 11}}, {"branches": 4, "range_cm-1": [400, 419], "kinetic_energy_percent": {"N": 42, "S": 21, "C": 16, "H": 13}}, {"branches": 4, "range_cm-1": [477, 502], "kinetic_energy_percent": {"H": 45, "N": 26, "C": 23}}, {"branches": 4, "range_cm-1": [636, 657], "kinetic_energy_percent": {"H": 60, "C": 17, "N": 14}}, {"branches": 4, "range_cm-1": [668, 680], "kinetic_energy_percent": {"C": 44, "H": 32, "S": 17}}, {"branches": 4, "range_cm-1": [844, 857], "kinetic_energy_percent": {"H": 50, "C": 34, "N": 16}}, {"branches": 4, "range_cm-1": [929, 935], "kinetic_energy_percent": {"C": 51, "H": 41}}, {"branches": 4, "range_cm-1": [996, 1015], "kinetic_energy_percent": {"H": 67, "C": 27}}, {"branches": 4, "range_cm-1": [1059, 1065], "kinetic_energy_percent": {"C": 58, "N": 22, "H": 20}}, {"branches": 8, "range_cm-1": [1119, 1160], "kinetic_energy_percent": {"H": 94}}, {"branches": 4, "range_cm-1": [1246, 1263], "kinetic_energy_percent": {"H": 74, "C": 20}}, {"branches": 4, "range_cm-1": [1299, 1316], "kinetic_energy_percent": {"H": 84, "C": 14}}, {"branches": 4, "range_cm-1": [1331, 1339], "kinetic_energy_percent": {"H": 76, "C": 17}}, {"branches": 4, "range_cm-1": [1408, 1416], "kinetic_energy_percent": {"H": 75, "C": 20}}, {"branches": 4, "range_cm-1": [1442, 1466], "kinetic_energy_percent": {"H": 92}}, {"branches": 4, "range_cm-1": [1479, 1485], "kinetic_energy_percent": {"H": 93}}, {"branches": 4, "range_cm-1": [1624, 1633], "kinetic_energy_percent": {"H": 93}}, {"branches": 4, "range_cm-1": [2960, 2963], "kinetic_energy_percent": {"H": 94}}, {"branches": 4, "range_cm-1": [3018, 3020], "kinetic_energy_percent": {"H": 94}}, {"branches": 4, "range_cm-1": [3051, 3054], "kinetic_energy_percent": {"H": 91}}, {"branches": 4, "range_cm-1": [3092, 3094], "kinetic_energy_percent": {"H": 91}}, {"branches": 4, "range_cm-1": [3223, 3246], "kinetic_energy_percent": {"H": 94}}, {"branches": 4, "range_cm-1": [3371, 3386], "kinetic_energy_percent": {"H": 93}}], "zero_point_energy_meV_per_atom": 226.2, "vibrational_free_energy_meV_per_atom": {"50 K": 226, "100 K": 224, "200 K": 218, "298 K": 208, "600 K": 158, "1000 K": 57}, "vibrational_entropy_J_per_K_mol_atoms": {"50 K": 1.8, "100 K": 4.2, "200 K": 8.2, "298 K": 11.5, "600 K": 19.8, "1000 K": 28.4}, "isochoric_heat_capacity_J_per_K_mol_atoms": {"50 K": 2.5, "100 K": 4.5, "200 K": 7.1, "298 K": 9.3, "600 K": 14.8, "1000 K": 18.7}, "isochoric_specific_heat_at_298_K_J_per_g_K": 0.897, "mean_on_site_force_constant_N_per_m": {"N": 752, "H": 234, "Zn": 162, "C": 755, "S": 181}, "rms_displacement_along_one_axis_at_298_K_Å": null, "rms_displacement_along_one_axis_at_0_K_Å": null, "rms_displacement_by_axis_at_298_K_Å": null}, "structure": {"cell": {"a": 17.914, "b": 4.822, "c": 9.911, "beta": 107.48}, "sites": [["N", "8f", 0.0829, 0.034, 0.3799], ["H", "8f", 0.0744, 0.0935, 0.4733], ["H", "8f", 0.0833, 0.2159, 0.3257], ["H", "8f", 0.163, 0.2757, 0.9751], ["H", "8f", 0.1688, 0.0116, 0.6984], ["H", "8f", 0.2073, 0.0464, 0.4554], ["H", "8f", 0.226, 0.2969, 0.7828], ["Zn", "4e", 0, 0.7797, 0.25], ["C", "8f", 0.1599, 0.099, 0.9044], ["C", "8f", 0.1696, 0.1938, 0.7645], ["S", "8f", 0.0917, 0.4306, 0.6668]], "relaxed_in": "r²SCAN+rVV10", "starting_structure": "a measured one from the Crystallography Open Database"}, "ground_state": {"method": "r²SCAN+rVV10", "program": "dft", "energy_above_hull_meV_per_atom": 107, "magnetic_order": "none"}, "notes_on_the_results": {"notes": ["No mode is imaginary at the wavevectors that were calculated. Between them the interpolation dips to 20i cm⁻¹ in a few modes, which is probably its own error. Calculated directly at q = (1, 1/5, 0), where it gave 20i, the lowest mode is 19 cm⁻¹. The interpolation dips at q = (1/8, 1/8, 0) too, where there is no direct result.", "The mode of 19 cm⁻¹ at the zone-boundary point q = (1, 0, 0) is within the calculation's noise of zero, and so might be imaginary.", "The zone's boundary is listed only where a wave doubles the cell. The softest mode there has 31% of its kinetic energy on Zn, 29% on S, 22% on C and 13% on N, and moves the atoms mostly along c.", "The displacements are unsettled and may be far off, and the sums at 50 to 200 K are less sure than the rest, since they rest on the longest waves, which the interpolation makes too soft.", "The dispersion's lines are in the reciprocal axes of the conventional cell, and run from Γ up to the wave that doubles the primitive cell. A point with * is interpolated, which is least sure for the lowest branches, and can make a real mode imaginary. At ζ = 0 the longitudinal modes have their shift for that direction. On a superlattice under 10 Å across, a low mode with * can be off by half or more, as one was in our test of HfVGe. Here the interpolation may well make the lowest modes too soft. Only the lowest and the highest modes are listed, and … stands for the rest.", "The remaining notes are on the crystal's structure and ground state.", "Its volume ends 6% smaller than in the measured structure from which it began. The calculation leaves out thermal and zero-point expansion."]}, "run_times": {"this_property": ["r²SCAN+rVV10 single point, 322 runs: from 6 s (42 atoms, 48 k-points) to 2.1 min (210 atoms, 9 k-points) on 16 vCPUs, summing to 3.0 h.", "r²SCAN DFPT permittivity and Born charges with their ground state (42 atoms, 24 k-points, further k-points of its own for the field's response): 58 s on 16 vCPUs (Intel Xeon).", "phonopy, phonon spectrum and thermal properties from given force constants (42 atoms): 28 s on 4 vCPUs (AMD EPYC).", "phonopy, phonon density of states from given force constants (42 atoms): 11 s on 4 vCPUs (AMD EPYC).", "phonopy, phonon dispersion from given force constants (42 atoms): 3 s on 4 vCPUs (AMD EPYC).", "Together these used 48 vCPU-hours."]}}